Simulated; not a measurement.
{"formula": "LiAgS", "space_group": "Fddd", "property": "spin–orbit splittings at the band edges", "method": {"name": "r²SCAN with spin–orbit coupling", "program": "dft", "known_error": "In our tests on 11 semiconductors with no atom heavier than tellurium, r²SCAN's split-off energies were typically 5% under the measured ones (in Carrier and Wei, arXiv:cond-mat/0403409), while its gaps are usually too narrow, and its spin splittings have had only one test against measurement (Sakano et al., arXiv:1205.3005)."}, "notes": ["The bands, and so the gap, were made self-consistent with spin–orbit coupling, with no atom moved.", "The crystal has an inversion, which with time reversal keeps every level twofold, so no band's spins are split.", "The remaining notes are on the crystal's structure and ground state.", "r²SCAN puts Cu's and Ag's filled d levels too high, so such a compound's gap is typically 0.6 to 1.1 eV too narrow, and can close."], "values": {"r²SCAN_gap_without_the_coupling_eV": 1.71, "r²SCAN_gap_with_the_coupling_eV": 1.69, "valence_top_at": "Γ", "conduction_bottom_at": "Γ", "valence_spin_splitting_meV": 0, "valence_spin_splitting_coefficient_α_eV_Å": 0, "conduction_spin_splitting_meV": 0, "conduction_spin_splitting_coefficient_α_eV_Å": 0}, "structure": {"origin_choice": 2, "cell": {"a": 8.347, "b": 9.308, "c": 11.625}, "sites": [["Li", "16g", 0.125, 0.125, 0.4881], ["Ag", "16c", 0, 0, 0], ["S", "16f", 0.125, 0.4192, 0.125]], "relaxed_in": "r²SCAN", "starting_structure": "a calculated one, made by putting other elements into a structure from the Materials Project or the Crystallography Open Database and relaxing it with the learned potential PET-OMat"}, "ground_state": {"method": "r²SCAN", "program": "dft", "energy_above_hull_meV_per_atom": 0, "magnetic_order": "none"}, "notes_on_the_results": {"notes": ["Without the coupling, neither edge is a threefold level that lies clear of the other bands, so no split-off energy is given."]}, "run_times": {"this_property": ["r²SCAN+SOC single point with band energies (12 atoms, 36 k-points, with a search for the band edges over many further k-points): 12 s on 16 vCPUs (Intel Xeon)."]}}